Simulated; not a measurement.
{"formula": "Y4AuTe3", "space_group": "Cmmm", "property": "surface energy and work function", "of": {"face": "(2 0 1)", "termination": "Y, with Y2AuTe3 at 0.14 Å beneath it as cut"}, "method": {"name": "r²SCAN+rVV10 on a slab", "program": "dft", "known_error": "In our r²SCAN tests, work functions were 0.2 eV too low on average and up to 0.7 (37 faces of 16 crystals), and five elements' mean surface energies within 21% of measurement; compounds' are untested."}, "notes": ["The surface stress is rough: in our test on one face of a metal, it went from 0.8 to 1.9 N/m with the mesh and the thickness.", "The cut breaks 8.0 Y–Te (3.05 to 3.21 Å) and 2.7 Y–Au (2.90 Å) bonds per nm², for the two new faces together.", "The slab is bare and stoichiometric. A learned potential (PET-OMat) chose its cut and starting positions, from which r²SCAN+rVV10 relaxed it. A reconstruction may have been missed, and no other thickness was tried.", "The values leave out spin–orbit coupling."], "values": {"surface_energy_J_per_m2": 0.72, "work_function_eV": 3.23, "tensile_surface_stress_averaged_over_directions_N_per_m": 1.3, "outer_atoms_move_out_from_slab_middle_A": {"Y": -0.32}}, "structure": {"cell": {"a": 8.877, "b": 12.253, "c": 4.186}, "sites": [["Y", "4g", 0.2737, 0, 0], ["Y", "4j", 0, 0.2627, 0.5], ["Au", "2c", 0.5, 0, 0.5], ["Te", "2d", 0, 0, 0.5], ["Te", "4e", 0.25, 0.25, 0]], "relaxed_in": "r²SCAN+rVV10", "starting_structure": "a calculated one from the Alexandria database", "slab": {"atoms": 32, "thickness_A": 12.2, "surface_cell": {"a": 8.65, "b": 8.65, "gamma": 90.2}}}, "ground_state": {"method": "r²SCAN+rVV10", "program": "dft", "energy_above_hull_meV_per_atom": 31, "magnetic_order": "none"}, "run_times": {"this_property": ["The learned potential PET-OMat, first guess at the structure, which DFT may not use (8 atoms): 6 s on 4 vCPUs (AMD EPYC).", "The learned potential PET-OMat, screening and relaxations of candidate slabs, 3 runs (at most 112 atoms): from 44 s (1 face) to 2.8 min (13 faces) on 16 vCPUs (AMD EPYC), summing to 4.3 min.", "r²SCAN+rVV10 relaxation in a fixed cell (32 atoms, 25 k-points, cell with vacuum, 5 steps): 53 s on 16 vCPUs (Intel Xeon).", "r²SCAN+rVV10 relaxation in a fixed cell (24 atoms, 45 k-points, cell with vacuum, 4 steps): 3.3 min on 4 vCPUs (Intel Xeon Platinum 8375C).", "r²SCAN+rVV10 single point (32 atoms, 49 k-points, cell with vacuum): 4 s on one H100 GPU.", "r²SCAN+rVV10 single point (8 atoms, 1,078 k-points): 61 s on 4 vCPUs (Intel Xeon 6975P-C).", "r²SCAN+rVV10 single point, 2 runs: 13 s (8 atoms, 1,001 k-points) and 41 s (24 atoms, 91 k-points, cell with vacuum) on 16 vCPUs (AMD EPYC).", "r²SCAN+rVV10 relaxation in a fixed cell (32 atoms, 25 k-points, cell with vacuum, 5 steps): 1.7 min on 16 vCPUs (Intel Xeon).", "r²SCAN+rVV10 single point, 2 runs: 53 s (16 atoms, 560 k-points) and 2.9 min (32 atoms, 56 k-points, cell with vacuum) on 16 vCPUs (Intel Xeon).", "Together these used 3.4 vCPU-hours and 4 s of an H100.", "These runs were for 3 cuts of its faces together."]}}